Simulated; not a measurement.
{"material": "Na on diamond(001)", "family": "contacts to diamond", "design": {"semiconductor": "diamond", "face": "(001)", "contact": "Na", "termination": null}, "name": "Na on diamond(001)", "semiconductor": "diamond", "semiconductor_face": "(001)", "contact": "Na", "contact_structure": "bcc", "contact_space_group": "Im-3m", "spin": "none, so any magnetic order is left out", "terminating_element": null, "segregated_element": null, "method": "Periodic cells of alternating semiconductor and contact, each with two interfaces and its own orientation of the contact, which takes the strain. The learned potential PET-MAD chose each cell's endings and arrangement. Our DFT code then relaxed all but the semiconductor's middle in r²SCAN (PAW, 480 eV). A barrier joins r²SCAN's Fermi level to the bulk's HSE06 band edges through the electrostatic potential in that middle, with spin–orbit coupling in the valence edge. It and the interface energy are means of the cell's two interfaces. The interface energy is against the bulk semiconductor and the strained contact, whose strain energy is the learned potential's, at the chemical potentials given, which are in the middle of any range that is left free, and against the pure element for any added atoms. That with no reservoir has each cell at the potentials that favour it least, of those that the two crystals allow. A relaxation has settled once its forces are under 0.12 eV/Å and the next step promises under 0.03 eV, or once they are under 0.35 eV/Å and two steps have gained under 0.03 eV.", "check_against_measurements": {"summary": "This method failed its comparison with measurements on such contacts. Against published hole barriers of 38 contacts on bare or terminated diamond, it was 0.62 eV off (root mean square), and 0.31 eV too high on average. The difference between two contacts or terminations was 0.66 eV off, which ties with the 0.67 eV of predicting none. Compounds and interface energies are unchecked. That comparison came before terminated faces were made to keep their order, and a rerun of most of those cases was no better. The calculated gap is 5.30 eV, against a measured 5.47 (as quoted by Baumann and Nemanich, Journal of Applied Physics 83, 2072, 1998). So these values are this method's, and aren't known to be a real contact's.", "properties": {}}, "notes": ["with one cell, the barrier is that of the arrangement found, and another search could give a different one", "every interface is clean and at 0 K; the search lets the outer 3 to 4 Å of each crystal mix, which for a reactive metal can take up most or all of the contact, as that may be only 11 Å thick", "the search is short and can miss the lowest arrangement, and the barriers have no image lowering or band bending", "the k-mesh is shifted to leave out the zone's centre, so states at a band's very edge aren't sampled; a negative barrier means that the Fermi level lies in the band, and its size is rough", "VASP supplied the band edges' small steps from the k-mesh to the true extrema, and the spin–orbit shift"], "electron_barrier_eV": 3.9, "hole_barrier_eV": 1.39, "hse06_band_gap_eV": 5.3, "interface_energy_J_per_m2": 4.44, "interface_energy_with_no_reservoir_J_per_m2": 4.44, "values_are": "means over the cells", "cells_without_a_result": 0, "barrier_standard_error_eV": 0.14, "barrier_standard_error_is": "from the 0.14 eV by which such a contact's cells usually scatter", "chemical_potentials_against_the_elements_eV": {"C": 0.0, "Na": 0.0}, "cells": [{"contact_face": "(100)", "contact_strains_percent": [-5.7, -5.7], "area_angstrom2": 31.7, "formula": "C93Na10", "electron_barrier_eV": 3.9, "hole_barrier_eV": 1.39, "interface_energy_J_per_m2": 4.44, "k_mesh": [6, 6, 1], "largest_force_eV_per_angstrom": 0.17, "relaxation_settled": true, "thickest_mixed_layer_angstrom": 0.0, "contact_atoms": 10, "contact_atoms_over_3.6_angstrom_from_the_semiconductors": 4, "structure_from_the_learned_potential": {"lattice_angstrom": [[2.518, 5.035, 0.0], [-5.035, 2.518, 0.0], [0.136, -1.976, 28.006]], "species": ["Na", "Na", "Na", "C", "C", "C", "C", "C", "C", "C", "C", "C", "C", "C", "C", "C", "C", "C", "C", "C", "C", "C", "C", "C", "C", "C", "C", "C", "C", "C", "C", "C", "C", "C", "C", "C", "C", "C", "C", "C", "C", "C", "C", "C", "C", "C", "C", "C", "C", "C", "C", "C", "C", "C", "C", "C", "C", "C", "C", "C", "C", "C", "C", "C", "C", "C", "C", "C", "C", "C", "C", "C", "C", "C", "C", "C", "C", "C", "C", "C", "C", "C", "C", "C", "C", "C", "C", "C", "C", "C", "C", "C", "C", "C", "C", "C", "Na", "Na", "Na", "Na", "Na", "Na", "Na"], "cartesian_positions_angstrom": [[-2.825, 5.852, -10.092], [0.377, 5.958, -9.924], [-1.106, 3.369, -9.059], [-1.252, 5.52, -7.945], [1.229, 4.566, -7.925], [-3.748, 1.978, -7.79], [1.206, 3.056, -7.793], [-2.541, 7.483, -7.174], [-2.509, 5.122, -7.163], [-0.01, 5.051, -7.134], [-2.627, 2.435, -7.076], [0.118, 2.59, -7.041], [-2.531, 3.772, -6.324], [0.02, 1.259, -6.318], [-2.424, 1.24, -6.21], [-0.108, 3.807, -6.208], [-2.524, 6.3, -6.138], [-3.776, 3.779, -5.379], [-1.225, 1.258, -5.355], [-1.302, 3.781, -5.343], [-1.253, 6.28, -5.306], [1.246, 3.795, -5.302], [1.252, 2.518, -4.453], [-1.262, 2.519, -4.456], [-3.763, 2.521, -4.457], [-1.267, 5.032, -4.442], [1.265, 5.041, -4.439], [0.0, 5.036, -3.561], [-2.518, 2.518, -3.561], [-2.518, 5.036, -3.561], [0.0, 0.0, -3.561], [0.0, 2.518, -3.561], [0.0, 6.294, -2.67], [-2.518, 3.777, -2.67], [-2.518, 6.294, -2.67], [0.0, 1.259, -2.67], [0.0, 3.777, -2.67], [1.259, 3.777, -1.78], [-1.259, 1.259, -1.78], [-1.259, 3.777, -1.78], [-1.259, 6.294, -1.78], [-3.777, 3.777, -1.78], [1.259, 5.036, -0.89], [-1.259, 2.518, -0.89], [-1.259, 5.036, -0.89], [-3.777, 2.518, -0.89], [1.259, 2.518, -0.89], [-2.518, 5.036, 0.0], [0.0, 0.0, 0.0], [0.0, 2.518, 0.0], [0.0, 5.036, 0.0], [-2.518, 2.518, 0.0], [-2.518, 6.294, 0.89], [0.0, 1.259, 0.89], [0.0, 3.777, 0.89], [-2.518, 1.259, 0.89], [-2.518, 3.777, 0.89], [-1.259, 3.777, 1.78], [-1.259, 6.294, 1.78], [-3.777, 3.777, 1.78], [1.259, 3.777, 1.78], [-1.259, 1.259, 1.78], [-1.259, 5.036, 2.67], [-3.777, 2.518, 2.67], [1.259, 2.518, 2.67], [1.259, 5.036, 2.67], [-1.259, 2.518, 2.67], [0.0, 2.518, 3.561], [0.0, 5.036, 3.561], [-2.518, 2.518, 3.561], [-2.518, 5.036, 3.561], [0.0, 0.0, 3.561], [-2.537, 1.27, 4.44], [-0.004, 3.768, 4.437], [-2.514, 3.79, 4.458], [-2.522, 6.287, 4.451], [0.004, 1.25, 4.459], [-1.242, 3.796, 5.313], [-1.283, 1.246, 5.301], [-1.268, 6.332, 5.353], [1.25, 3.738, 5.342], [-3.771, 3.778, 5.375], [-1.264, 2.52, 6.132], [1.221, 4.931, 6.206], [-1.244, 5.14, 6.224], [-3.786, 2.544, 6.322], [-3.772, 5.017, 6.319], [-0.087, 0.12, 7.049], [-2.445, 4.93, 7.086], [-0.006, 5.038, 7.143], [-0.088, 2.529, 7.158], [-2.448, 2.507, 7.173], [-0.54, 1.216, 7.801], [-1.985, 3.814, 7.802], [-2.047, 1.244, 7.928], [-0.491, 3.786, 7.937], [1.647, 3.939, 9.063], [-0.936, 5.429, 9.932], [-0.821, 2.223, 10.128], [-2.947, 3.488, 12.701], [1.051, 4.485, 12.79], [-0.469, 2.018, 15.17], [-1.468, 6.001, 15.32]]}, "structure_relaxed_in_r2scan": {"lattice_angstrom": [[2.518, 5.035, 0.0], [-5.035, 2.518, 0.0], [0.084, -2.235, 27.545]], "species": ["Na", "Na", "Na", "C", "C", "C", "C", "C", "C", "C", "C", "C", "C", "C", "C", "C", "C", "C", "C", "C", "C", "C", "C", "C", "C", "C", "C", "C", "C", "C", "C", "C", "C", "C", "C", "C", "C", "C", "C", "C", "C", "C", "C", "C", "C", "C", "C", "C", "C", "C", "C", "C", "C", "C", "C", "C", "C", "C", "C", "C", "C", "C", "C", "C", "C", "C", "C", "C", "C", "C", "C", "C", "C", "C", "C", "C", "C", "C", "C", "C", "C", "C", "C", "C", "C", "C", "C", "C", "C", "C", "C", "C", "C", "C", "C", "C", "Na", "Na", "Na", "Na", "Na", "Na", "Na"], "cartesian_positions_angstrom": [[-2.804, 5.919, -10.047], [0.369, 5.974, -9.864], [-1.075, 3.38, -9.087], [-1.245, 5.5, -7.96], [1.236, 4.581, -7.96], [-3.742, 2.0, -7.793], [1.214, 3.029, -7.785], [-2.536, 7.491, -7.189], [-2.503, 5.106, -7.175], [-0.001, 5.038, -7.137], [-2.635, 2.44, -7.074], [0.131, 2.589, -7.043], [-2.538, 3.774, -6.317], [0.019, 1.259, -6.314], [-2.421, 1.226, -6.22], [-0.097, 3.812, -6.213], [-2.521, 6.298, -6.152], [-3.776, 3.769, -5.381], [-1.221, 1.257, -5.352], [-1.298, 3.782, -5.351], [-1.244, 6.278, -5.315], [1.243, 3.795, -5.306], [1.25, 2.512, -4.458], [-1.258, 2.52, -4.46], [-3.767, 2.515, -4.455], [-1.268, 5.03, -4.443], [1.266, 5.044, -4.441], [0.0, 5.036, -3.561], [-2.518, 2.518, -3.561], [-2.518, 5.036, -3.561], [0.0, 0.0, -3.561], [0.0, 2.518, -3.561], [0.0, 6.294, -2.67], [-2.518, 3.777, -2.67], [-2.518, 6.294, -2.67], [0.0, 1.259, -2.67], [0.0, 3.777, -2.67], [1.259, 3.777, -1.78], [-1.259, 1.259, -1.78], [-1.259, 3.777, -1.78], [-1.259, 6.294, -1.78], [-3.777, 3.777, -1.78], [1.259, 5.036, -0.89], [-1.259, 2.518, -0.89], [-1.259, 5.036, -0.89], [-3.777, 2.518, -0.89], [1.259, 2.518, -0.89], [-2.518, 5.036, 0.0], [0.0, 0.0, 0.0], [0.0, 2.518, 0.0], [0.0, 5.036, 0.0], [-2.518, 2.518, 0.0], [-2.518, 6.294, 0.89], [0.0, 1.259, 0.89], [0.0, 3.777, 0.89], [-2.518, 1.259, 0.89], [-2.518, 3.777, 0.89], [-1.259, 3.777, 1.78], [-1.259, 6.294, 1.78], [-3.777, 3.777, 1.78], [1.259, 3.777, 1.78], [-1.259, 1.259, 1.78], [-1.259, 5.036, 2.67], [-3.777, 2.518, 2.67], [1.259, 2.518, 2.67], [1.259, 5.036, 2.67], [-1.259, 2.518, 2.67], [0.0, 2.518, 3.561], [0.0, 5.036, 3.561], [-2.518, 2.518, 3.561], [-2.518, 5.036, 3.561], [0.0, 0.0, 3.561], [-2.524, 1.267, 4.441], [0.005, 3.768, 4.443], [-2.517, 3.786, 4.457], [-2.517, 6.294, 4.458], [0.002, 1.25, 4.457], [-1.242, 3.793, 5.315], [-1.278, 1.243, 5.311], [-1.255, 6.335, 5.35], [1.257, 3.736, 5.349], [-3.772, 3.775, 5.38], [-1.261, 2.517, 6.152], [1.226, 4.936, 6.213], [-1.224, 5.136, 6.219], [-3.775, 2.537, 6.315], [-3.773, 5.014, 6.315], [-0.07, 0.132, 7.043], [-2.439, 4.918, 7.072], [0.001, 5.036, 7.137], [-0.068, 2.53, 7.175], [-2.455, 2.499, 7.192], [-0.51, 1.214, 7.786], [-1.999, 3.811, 7.791], [-2.061, 1.236, 7.962], [-0.464, 3.79, 7.957], [1.663, 3.952, 9.084], [-0.905, 5.405, 9.887], [-0.848, 2.222, 10.064], [-3.032, 3.46, 12.633], [0.9, 4.488, 12.79], [-0.543, 2.032, 14.852], [-1.567, 5.996, 15.105]]}}], "run_times": ["structure search with the learned potential PET-MAD (103 atoms): 997 s on 16 vCPUs (AMD EPYC).", "r²SCAN relaxation in our DFT code (103 atoms): 125 s on 16 vCPUs (Intel Xeon).", "r²SCAN single point in our DFT code (103 atoms): 259 s on 16 vCPUs (Intel Xeon)."]}